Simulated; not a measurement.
{"formula": "Nd2Fe12P7", "space_group": "P-6", "property": "a calculation that gave no result", "of": {"calculation": "a search for hops corrected by DFT", "settings": {"ion": "P", "by": "interstitial", "directions": 1}}, "method": {"name": "a search for hops corrected by DFT, for the crystal as relaxed in r²SCAN", "program": "UPET 0.3.1, and our DFT code"}, "notes": ["The remaining notes are on the crystal's structure and ground state.", "Nd is calculated as trivalent, with its 4f electrons held in the core, so their moment and levels are left out. Its PAW file is pslibrary's, regenerated with an added f projector that was set by agreement with VASP.", "r²SCAN puts the magnetic metals Cr, Fe and Co too low in energy beside many of their compounds, so one that has been made can seem unstable, most of all where that element is among its competing phases.", "r²SCAN can give a metal moments that are too large, or that the real one lacks, and can choose the wrong order."], "caution": "Some of these results are doubtful; see the notes after them.", "structure": {"cell": {"a": 9.393, "c": 3.624}, "sites": [["Nd", "1a", 0, 0, 0], ["Nd", "1d", "1/3", "2/3", 0.5], ["Fe", "3j", 0.0919, 0.3791, 0], ["Fe", "3j", 0.3982, 0.2207, 0], ["Fe", "3k", 0.0618, 0.7703, 0.5], ["Fe", "3k", 0.548, 0.1163, 0.5], ["P", "1e", "2/3", "1/3", 0], ["P", "3j", 0.071, 0.621, 0], ["P", "3k", 0.2671, 0.059, 0.5]], "relaxed_in": "r²SCAN", "starting_structure": "a measured one from the Crystallography Open Database"}, "ground_state": {"method": "r²SCAN", "program": "our DFT code", "energy_above_hull_meV_per_atom": 69, "magnetic_order_without_4f_moments": "antiferromagnetic", "kind_of_order_is_decided_in_this_method": false}, "notes_on_the_results": {"notes": ["Those differ slightly, which adds to the error of any difference between the runs, and can by itself fail a check.", "No barrier is given for interstitial P, since a calculation of the supercell couldn't be completed. The search ran in the learned potential PET-OMat, in a supercell of 126 atoms that repeats every 10.1 Å, with the crystal's lattice held. The interstitial and its saddles were then relaxed again in a cell of 252 atoms (11.9 Å), whose energies are given. In PET-OMat the perfect supercell is slightly unstable: relaxed from small random shifts, its atoms end up to 0.17 Å from their sites, and its energy falls by 1.9 meV per atom, or 0.24 eV in all. The hops are those of the distorted supercell, with one of each kind standing for the rest. The interstitial is a pair of P atoms 2.84 Å apart that share one P1 site. Energies are counted from the interstitial's lowest form. The hop is one in which 3 atoms move, but not in step, by 1.45, 1.39 and 0.79 Å, with its saddle at 0.30 eV in the smaller cell. A saddle that is given only for the smaller cell couldn't be followed into the larger. As the potential relaxes them, without DFT, the hops that it followed to a saddle cross the crystal along c at 0.30 eV, which fails a check and may be far off. That figure doesn't count as a value. Every barrier, place, length and energy here, but the perfect crystal's, comes from structures that the learned potential relaxed and DFT didn't. The potential's own figures are also in doubt, since the top of a hop that may decide the barrier changes from 0.30 to 0.00 eV between supercells of 126 and 252 atoms. Within one search, any second potential only recalculates the energies, with no atom moved, and its figures aren't given here.", "The remaining notes are on the crystal's structure and ground state.", "An atom of Fe has a shortest bond of 2.46 Å, against 2.31 in the starting structure. So it may have ended in a higher spin state than the real crystal's, and then the structure, moments and gap aren't the real one's.", "The magnetic order is undecided, since the lowest states are too close to rank with confidence.", "A non-collinear magnetic order, of which none was calculated, is likely to be lower.", "In its magnetic order, a distortion strains the crystal by up to 0.4% and shifts atoms by up to 0.09 Å, which is averaged out in the structure that is given."]}, "run_times": {"this_calculation": ["The learned potential PET-OMat, relaxations and nudged elastic bands for an interstitial's hops, then single points of the smaller cell in MACE-MPA-0 (127 atoms, at least 1 path, minima and saddles relaxed again with 253 atoms): 6.8 min on 16 vCPUs (AMD EPYC).", "The learned potential PET-OMat, finite-difference Hessian to precondition DFT's steps, 2 runs (127 atoms): 3.2 min each on 4 vCPUs (AMD EPYC).", "Our DFT code, r²SCAN single point (127 atoms, 40 k-points, spin-polarised): 20 min on 16 vCPUs (AMD EPYC).", "Our DFT code, r²SCAN single point, with its SCF unconverged, 5 runs (127 atoms, 40 k-points, spin-polarised): 6.0 to 15 h each on 32 vCPUs, summing to 44 h.", "Our DFT code, r²SCAN single point, out of memory, 3 runs (127 atoms, 40 k-points, spin-polarised): 6 to 9 s each on 32 vCPUs (Intel Xeon), summing to 23 s.", "Our DFT code, r²SCAN single point (127 atoms, 40 k-points, spin-polarised): 9.3 h on 32 vCPUs (AMD EPYC).", "Together these used 1703 vCPU-hours."]}}